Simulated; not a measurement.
{"formula": "Cu2MgIn2S5", "space_group": "Cm", "property": "infrared spectrum", "method": {"name": "r²SCAN, from the harmonic vibrations at Γ and the Born charges", "program": "dft", "known_error": "In our tests of r²SCAN on 200 measured infrared and Raman lines of 41 crystals, half of the frequencies were within 1.6% and nine in ten within 7%, soft ones worst, but no intensity was compared with a measurement."}, "notes": ["By symmetry, the optical modes are 18A′ + 9A″, seen in both Raman and infrared spectra.", "Only a few kinds of bond are examined in naming a mode's motion, so it may also stretch others.", "The lines are at their harmonic, transverse frequencies. Stability away from Γ wasn't calculated. Intensities are areas, averaged over directions and for a mole of the formula as it's written. A relative one has the largest as 100. Brackets give the direction of the field that is absorbed. Only the main shares of the kinetic energy are given.", "The remaining notes are on the crystal's structure and ground state.", "r²SCAN puts Cu's and Ag's filled d levels too high, so such a compound's gap is typically 0.6 to 1.1 eV too narrow, and can close."], "caution": "Some of these results are doubtful; see the notes after them.", "structure": {"cell": {"a": 20.493, "b": 3.955, "c": 5.513, "beta": 105.53}, "sites": [["Cu", "2a", 0, 0, 0], ["Cu", "2a", 0.1956, 0, 0.1993], ["Mg", "2a", 0.4039, 0, 0.4137], ["In", "2a", 0.596, 0, 0.6058], ["In", "2a", 0.7974, 0, 0.8161], ["S", "2a", 0.0983, 0, 0.3319], ["S", "2a", 0.2946, 0, 0.5332], ["S", "2a", 0.4984, 0, 0.7833], ["S", "2a", 0.6975, 0, 0.9841], ["S", "2a", 0.904, 0, 0.1547]], "relaxed_in": "r²SCAN", "starting_structure": "a calculated one, made by putting other elements into a structure from the Materials Project or the Crystallography Open Database and relaxing it with the learned potential PET-OMat"}, "values": {"infrared_active_lines": 27, "strongest_line_cm-1": 311, "its_intensity_km_per_mol": 343, "total_intensity_km_per_mol": 2676, "highest_polar_longitudinal_frequency_cm-1": 397, "lines": [{"frequency_cm-1": 48, "symmetry": "A″ (∥ b)", "relative_intensity": 0, "raman_active": true, "kinetic_energy": "In 62%, S 20%, Cu 16%"}, {"frequency_cm-1": 57, "symmetry": "A″ (∥ b)", "relative_intensity": 0, "raman_active": true, "kinetic_energy": "Cu 63%, S 24%"}, {"frequency_cm-1": 67, "symmetry": "A″ (∥ b)", "relative_intensity": 2, "raman_active": true, "kinetic_energy": "Cu 48%, In 37%, S 15%"}, {"frequency_cm-1": 73, "symmetry": "A′ (⊥ b)", "relative_intensity": 0, "raman_active": true, "kinetic_energy": "In 45%, Cu 41%"}, {"frequency_cm-1": 81, "symmetry": "A′ (⊥ b)", "relative_intensity": 0, "raman_active": true, "kinetic_energy": "Cu 45%, In 40%"}, {"frequency_cm-1": 86, "symmetry": "A′ (⊥ b)", "relative_intensity": 0, "raman_active": true, "kinetic_energy": "Cu 54%, In 26%"}, {"frequency_cm-1": 91, "symmetry": "A″ (∥ b)", "relative_intensity": 1, "raman_active": true, "kinetic_energy": "S 43%, Mg 37%, In 16%"}, {"frequency_cm-1": 93, "symmetry": "A′ (⊥ b)", "relative_intensity": 0, "raman_active": true, "kinetic_energy": "Cu 68%, In 18%"}, {"frequency_cm-1": 121, "symmetry": "A′ (⊥ b)", "relative_intensity": 0, "raman_active": true, "kinetic_energy": "In 58%, Cu 28%"}, {"frequency_cm-1": 135, "symmetry": "A′ (⊥ b)", "relative_intensity": 1, "raman_active": true, "kinetic_energy": "Cu 66%, In 26%"}, {"frequency_cm-1": 166, "symmetry": "A′ (⊥ b)", "relative_intensity": 10, "raman_active": true, "kinetic_energy": "S 44%, Mg 29%"}, {"frequency_cm-1": 179, "symmetry": "A′ (⊥ b)", "relative_intensity": 8, "raman_active": true, "kinetic_energy": "S 43%, Mg 25%, Cu 18%", "motion": "stretches Cu–S"}, {"frequency_cm-1": 230, "symmetry": "A″ (∥ b)", "relative_intensity": 75, "raman_active": true, "kinetic_energy": "S 75%, Cu 22%", "motion": "stretches Cu–S"}, {"frequency_cm-1": 246, "symmetry": "A′ (⊥ b)", "relative_intensity": 70, "raman_active": true, "kinetic_energy": "S 79%", "motion": "stretches Cu–S"}, {"frequency_cm-1": 247, "symmetry": "A″ (∥ b)", "relative_intensity": 24, "raman_active": true, "kinetic_energy": "S 75%, Cu 23%", "motion": "stretches Cu–S"}, {"frequency_cm-1": 248, "symmetry": "A′ (⊥ b)", "relative_intensity": 13, "raman_active": true, "kinetic_energy": "S 92%", "motion": "stretches Cu–S"}, {"frequency_cm-1": 276, "symmetry": "A′ (⊥ b)", "relative_intensity": 63, "raman_active": true, "kinetic_energy": "S 85%"}, {"frequency_cm-1": 282, "symmetry": "A″ (∥ b)", "relative_intensity": 48, "raman_active": true, "kinetic_energy": "S 85%"}, {"frequency_cm-1": 291, "symmetry": "A′ (⊥ b)", "relative_intensity": 84, "raman_active": true, "kinetic_energy": "S 81%"}, {"frequency_cm-1": 297, "symmetry": "A′ (⊥ b)", "relative_intensity": 3, "raman_active": true, "kinetic_energy": "S 99%"}, {"frequency_cm-1": 298, "symmetry": "A″ (∥ b)", "relative_intensity": 58, "raman_active": true, "kinetic_energy": "S 86%"}, {"frequency_cm-1": 311, "symmetry": "A′ (⊥ b)", "relative_intensity": 100, "raman_active": true, "kinetic_energy": "S 69%, Mg 25%"}, {"frequency_cm-1": 323, "symmetry": "A′ (⊥ b)", "relative_intensity": 18, "raman_active": true, "kinetic_energy": "S 77%"}, {"frequency_cm-1": 330, "symmetry": "A′ (⊥ b)", "relative_intensity": 3, "raman_active": true, "kinetic_energy": "S 77%"}, {"frequency_cm-1": 337, "symmetry": "A′ (⊥ b)", "relative_intensity": 66, "raman_active": true, "kinetic_energy": "S 78%"}, {"frequency_cm-1": 347, "symmetry": "A″ (∥ b)", "relative_intensity": 63, "raman_active": true, "kinetic_energy": "Mg 53%, S 47%", "motion": "stretches Mg–S"}, {"frequency_cm-1": 382, "symmetry": "A′ (⊥ b)", "relative_intensity": 67, "raman_active": true, "kinetic_energy": "Mg 51%, S 48%", "motion": "stretches Mg–S"}]}, "ground_state": {"method": "r²SCAN", "program": "dft", "energy_above_hull_meV_per_atom": 23, "magnetic_order": "none"}, "notes_on_the_results": {"notes": ["The second strongest line, at 291 cm⁻¹, is 84% as strong as the strongest, so a small error could make them change places.", "The Born charges, as means over directions and each element's atoms, are 0.83 for Cu, 1.99 for Mg, 2.82 for In and −1.86 for S. A line's dipole needn't follow from the mean Born charges, since their principal values run from −2.68 to −1.06 for S."]}, "run_times": {"this_property": ["r²SCAN DFPT Γ-point phonons, permittivity and Born charges with their ground state (10 atoms, 192 k-points, further k-points of its own for the field's response): 2.2 min on 16 vCPUs (AMD EPYC)."]}}